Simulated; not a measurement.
{"formula": "ThNiAl4Si2", "space_group": "P4/mmm", "property": "optical response and colour of a metal", "method": {"name": "r²SCAN", "program": "dft", "known_error": "In our tests on 21 metals, its reflectance near 633 nm missed the measured one by 4 percentage points in the median, but by 19 to 28 in copper, TiN and AuAl₂, and in an earlier test by 38 in VN."}, "notes": ["The spectrum is that of independent particles, without local fields or spin–orbit coupling. The free electrons' damping isn't calculated, but taken as 0.1 eV. The transitions between bands are smeared by 0.1 eV, and their lifetimes, which would smooth peaks and dips, are left out.", "A reflectance is a flat surface's at normal incidence, and the colour is that of its mirror reflection in daylight. They and ε are means over polarisations. The film is free-standing and has that mean ε, and the sunlight is AM1.5G. The sphere is far smaller than the wavelength, and a value for a range is a mean over photon energy. The dip is the lowest clear local minimum from 390 to 750 nm, and its place is only rough.", "The lowest plasmon is taken as the first energy at which ε₁ rises through zero with an ε₂ under 2, or under 5 if that zero is sharp. The strongest peak of energy loss can lie far higher. Over 8 eV ε₁ often grazes zero, so the plasmon can be many eV wide, and another zero could have counted. Its energy hasn't been tested against measurement."], "values": {"unscreened_plasma_energy_of_free_electrons_eV": 4.64, "least_unscreened_plasma_energy_over_polarisations_eV": 4.12, "polarisation_of_plasmon_and_onset": "along c", "lowest_plasmon_eV": 15.8, "interband_onset_eV": null, "reflectance_percent": {"450 nm": 57, "550 nm": 59, "633 nm": 55, "650 nm": 56}, "permittivity_at_633_nm": {"ε1": 4.2, "ε2": 24}, "dip_in_reflectance": {"wavelength_nm": 630, "reflectance_percent": 55}, "interband_ε2": {"0.5 eV": 76, "0.75 eV": 43, "1 eV": 44, "1.25 eV": 33, "1.5 eV": 26, "2 eV": 24, "3 eV": 21, "5 eV": 9.0}, "colour_CIELAB": {"L*": 81, "a*": -2, "b*": 1, "C*": 3}, "sunlight_absorbed_by_an_opaque_piece_percent": 39, "daylight_through_a_10_nm_film_percent": 17, "width_of_hyperbolic_range_eV": 0.0, "absorption_of_a_small_sphere_in_water_um2_per_um3": {"400 to 700 nm": 11, "700 to 1350 nm": 4.6}, "mean_interband_ε2_from_800_to_2500_nm": 41}, "structure": {"cell": {"a": 4.053, "c": 8.351}, "sites": [["Th", "1a", 0, 0, 0], ["Ni", "1b", 0, 0, 0.5], ["Al", "4i", 0, 0.5, 0.3417], ["Si", "2h", 0.5, 0.5, 0.1489]], "relaxed_in": "r²SCAN", "starting_structure": "a guess, made by putting other elements into another crystal's structure, and relaxing or resizing it with learned potentials"}, "ground_state": {"method": "r²SCAN", "program": "dft", "energy_above_hull_meV_per_atom": 1, "magnetic_order": "none"}, "notes_on_the_results": {"notes": ["The free electrons' plasma energy is 4.64 eV (4.1 across c and 5.5 along c). The plasmon is given for light polarised along c, where the crystal conducts best. With the transitions between bands, the lowest plasmon lies at 15.80 eV, where that polarisation's ε₁ rises through zero and ε₂, with the free electrons' part, is 0.26.", "For light polarised along c, the ε₂ of the transitions between bands is already over 1 at 0.3 eV, the lowest energy that is looked at, so no onset is given. A clear window, in which it stays under 1 just above the plasmon, is looked for only where the plasmon lies under 5 eV.", "At 633 nm, by axis, ε is 9.2 + 24i across c and −6.0 + 23i along c. Depending on the polarisation, it reflects 53% across c and 61% along c, a contrast of 9 points by the unrounded values.", "The absorption of a small sphere of it in water has no strong, clear peak between 0.5 and 5 eV, but rises to 53 μm² per μm³ by 5 eV. The sphere's plasmon needs ε₁ near −3.5 and a small ε₂.", "From 1.28 eV to 2.92 eV, ε₁ is negative for one polarisation and positive for another. But to count as hyperbolic it has to be larger in size than ε₂ in both, and no such range is 0.05 eV wide. Within that stretch it comes nearest at 1.87 eV, where ε is 8.7 + 23i across c and −9.2 + 24i along c."]}, "run_times": {"this_property": ["r²SCAN single point with independent-particle optics (8 atoms, 432 k-points, 85 bands, k·p interpolation between the k-points): 77 s on 4 vCPUs (Intel Xeon)."]}}